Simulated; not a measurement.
{"formula": "KBa2RhH8", "space_group": "P-3m1", "property": "electric field gradients and quadrupole couplings", "method": {"name": "r²SCAN", "program": "dft", "known_error": "In our tests on 74 crystals, 83 quadrupole couplings of various elements lay typically 10% from the measured ones, and within 25% four times in five, though small ones can be far off."}, "notes": ["The gradients are for atoms at rest. Vzz is the tensor's principal value of largest size. A coupling is the size of eQVzz/h, for the isotope's tabulated quadrupole moment Q (Stone, IAEA, INDC(NDS)-0833, 2021). A site's number counts its element's sites in the structure's order.", "Our tests had no ²H.", "The remaining notes are on the crystal's structure and ground state.", "The gap in r²SCAN is typically 20 to 30% too narrow, by our tests."], "structure": {"cell": {"a": 5.28, "c": 7.447}, "sites": [["K", "1a", 0, 0, 0], ["Ba", "2d", "1/3", "2/3", 0.2892], ["Rh", "1b", 0, 0, 0.5], ["H", "2d", "1/3", "2/3", 0.9334], ["H", "6i", 0.149, 0.851, 0.626]], "relaxed_in": "r²SCAN", "starting_structure": "a calculated one from the Alexandria database"}, "values": {"sites": {"K": {"Vzz_1e21_V_per_m2": -0.39, "asymmetry": 0.0, "Vzz_axis": "along c", "isotope": "39K", "quadrupole_coupling_size_MHz": 0.564, "highest_NQR_line_MHz": 0.282}, "Ba": {"Vzz_1e21_V_per_m2": 0.21, "asymmetry": 0.0, "isotope": "137Ba", "quadrupole_coupling_size_MHz": 1.19, "highest_NQR_line_MHz": 0.597}, "Rh": {"Vzz_1e21_V_per_m2": -1.03, "asymmetry": 0.0}, "H1": {"Vzz_1e21_V_per_m2": 0.089, "asymmetry": 0.0, "isotope": "2H", "quadrupole_coupling_size_MHz": 0.0062, "highest_NQR_line_MHz": 0.0046}, "H2": {"Vzz_1e21_V_per_m2": 0.99, "asymmetry": 0.22, "isotope": "2H", "quadrupole_coupling_size_MHz": 0.069, "highest_NQR_line_MHz": 0.055}}}, "ground_state": {"method": "r²SCAN", "program": "dft", "energy_above_hull_meV_per_atom": 42, "magnetic_order": "none"}, "run_times": {"this_property": ["r²SCAN single point with electric field gradients (12 atoms, 240 k-points): 12 s on 4 vCPUs (Intel Xeon)."]}}